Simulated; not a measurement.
{"formula": "Li3Mg2TaO6", "space_group": "C2/m", "property": "Bader charges", "method": {"name": "r²SCAN, with Bader's analysis of the density", "program": "our DFT code", "known_error": "In our tests on over 100 crystals, our DFT code's and VASP's mean charges of an element differed by 0.01 e in the median, and by about 0.3 e at most, in perchlorates, where our DFT code's match a calculation with all the electrons."}, "notes": ["A Bader charge is not an oxidation state: in a salt it's usually smaller, and in an alloy it also counts how the atoms share the space.", "Our own script averages the atoms' charges, and gives any maximum of the density on a bond between two like atoms of a non-metal or metalloid to those atoms.", "The values leave out spin–orbit coupling.", "The remaining notes are on the crystal's structure and ground state.", "In a wide-gap oxide of Ti, V, Nb, Ta, Mo or W, the gap in r²SCAN is typically 0 to 15% below the measured edge of absorption, by our tests."], "structure": {"cell": {"a": 5.189, "b": 8.977, "c": 5.14, "beta": 109.77}, "sites": [["Li", "2a", 0, 0, 0], ["Li", "4g", 0, 0.3282, 0], ["Mg", "4h", 0, 0.1664, 0.5], ["Ta", "2d", 0, 0.5, 0.5], ["O", "4i", 0.2563, 0, 0.7268], ["O", "8j", 0.2365, 0.3399, 0.7304]], "relaxed_in": "r²SCAN", "starting_structure": "a calculated one from the Alexandria database"}, "values": {"mean_charges_e": {"Li": 0.9, "Mg": 1.75, "Ta": 2.95, "O": -1.53}, "mean_basin_volumes_Å3": {"Li": 3.0, "Mg": 4.4, "Ta": 8.7, "O": 14.3}}, "ground_state": {"method": "r²SCAN", "program": "our DFT code", "energy_above_hull_meV_per_atom": 16, "magnetic_order": "none"}, "run_times": {"this_property": ["Our DFT code, r²SCAN single point with Bader charges (12 atoms, 392 k-points): 26 s on 4 vCPUs (Intel Xeon)."]}}